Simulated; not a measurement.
{"series": "Core levels after adsorption of SiMe2(NMe2)2 on monoclinic ZrO₂(-111)", "what_changes": "how the surface is ended", "about": "These values are gathered from the members' own records, and the series may have further members that aren't given here. A pair of members is compared in the methods that have both. The methods disagree on it if two put it in opposite orders, each by more than any stated margin, and it's otherwise too close to tell if one is within that margin. Signs are counted likewise. A percentage is null where the mean size is within the margin. Agreement between methods doesn't show that they're right.", "quantities": [{"quantity": "Si 2p3/2 binding energy from the clean face's vacuum level, in eV", "methods_and_checks": ["Plane-wave PAW DFT in VASP 6.6.1, as the difference of total energies with and without a core hole, corrected on a surface for the hole's periodic images. Each functional takes the same structure, which r²SCAN+rVV10 in our DFT code relaxed, mostly from a learned potential's proposal. Each element's binding energies are tied to one measured line, so the functionals' agreement on their size shows little, and it's their changes between members that test them. The runs have a frozen core, and on our test molecules r²SCAN's 2p shifts of Al, Si, P and S were on average 6 to 7% larger than all-electron PySCF's, by up to 0.6 eV, and some metals' were off by as large a share or more. A small shift whose initial- and final-state parts nearly cancel can be off by a larger one. A member with unlike atoms of an element gives the sort that its note names. Unless the quantity names an element, that atom can be of another element from one member to the next, as the one that binds comes first. Outside metals each face has its own zero, its vacuum level, so a change of binding energy between faces includes that of their potentials, and spectra wouldn't show it as it stands. Members can differ in their site and coverage, and their own records have the known errors."], "members": [{"member": "bare monoclinic ZrO₂(-111)", "note": "2p3/2 of Si in SiMe2(NMe2)2, bonded to 2 N and 2 C; its sort is unchecked against measurements", "r²SCAN": 106.76, "HSE06": 106.82, "PBEsol": 106.7}, {"member": "hydroxylated monoclinic ZrO₂(-111), with 4.5 bridging OH per nm²", "note": "2p3/2 of Si in SiMe2(NMe2)2, bonded to 2 N and 2 C; its sort is unchecked against measurements", "r²SCAN": 106.34, "HSE06": 106.4, "PBEsol": 106.28}], "agreement": {"margin": 0.1, "all methods": {"on_each_member's_sign": {"agree": 2, "disagree": 0}, "on_each_pair's_order": {"agree": 1, "disagree": 0}}, "HSE06 against r²SCAN": {"on_each_member's_sign": {"agree": 2, "disagree": 0}, "on_each_pair's_order": {"agree": 1, "disagree": 0}, "mean_difference": 0.06, "mean_absolute_difference_as_percent_of_the_mean_size": 0.1, "mean_absolute_difference_in_changes_between_members_as_percent_of_their_mean_size": 0.0}, "PBEsol against r²SCAN": {"on_each_member's_sign": {"agree": 2, "disagree": 0}, "on_each_pair's_order": {"agree": 1, "disagree": 0}, "mean_difference": -0.06, "mean_absolute_difference_as_percent_of_the_mean_size": 0.1, "mean_absolute_difference_in_changes_between_members_as_percent_of_their_mean_size": 0.0}}}, {"quantity": "shift from free SiMe2(NMe2)2's Si bonded to 2 N and 2 C, in eV", "methods_and_checks": ["Plane-wave PAW DFT in VASP 6.6.1, as the difference of total energies with and without a core hole, corrected on a surface for the hole's periodic images. Each functional takes the same structure, which r²SCAN+rVV10 in our DFT code relaxed, mostly from a learned potential's proposal. Each element's binding energies are tied to one measured line, so the functionals' agreement on their size shows little, and it's their changes between members that test them. The runs have a frozen core, and on our test molecules r²SCAN's 2p shifts of Al, Si, P and S were on average 6 to 7% larger than all-electron PySCF's, by up to 0.6 eV, and some metals' were off by as large a share or more. A small shift whose initial- and final-state parts nearly cancel can be off by a larger one. A member with unlike atoms of an element gives the sort that its note names. Unless the quantity names an element, that atom can be of another element from one member to the next, as the one that binds comes first. Outside metals each face has its own zero, its vacuum level, so a change of binding energy between faces includes that of their potentials, and spectra wouldn't show it as it stands. Members can differ in their site and coverage, and their own records have the known errors."], "members": [{"member": "bare monoclinic ZrO₂(-111)", "note": "2p3/2 of Si in SiMe2(NMe2)2, bonded to 2 N and 2 C; counted from free SiMe2(NMe2)2's Si bonded to 2 N and 2 C; its sort is unchecked against measurements", "r²SCAN": 0.82, "HSE06": 0.85, "PBEsol": 0.8}, {"member": "hydroxylated monoclinic ZrO₂(-111), with 4.5 bridging OH per nm²", "note": "2p3/2 of Si in SiMe2(NMe2)2, bonded to 2 N and 2 C; counted from free SiMe2(NMe2)2's Si bonded to 2 N and 2 C; its sort is unchecked against measurements", "r²SCAN": 0.4, "HSE06": 0.43, "PBEsol": 0.37}], "agreement": {"margin": 0.1, "all methods": {"on_each_member's_sign": {"agree": 2, "disagree": 0}, "on_each_pair's_order": {"agree": 1, "disagree": 0}}, "HSE06 against r²SCAN": {"on_each_member's_sign": {"agree": 2, "disagree": 0}, "on_each_pair's_order": {"agree": 1, "disagree": 0}, "mean_difference": 0.03, "mean_absolute_difference_as_percent_of_the_mean_size": 4.9, "mean_absolute_difference_in_changes_between_members_as_percent_of_their_mean_size": 0.0}, "PBEsol against r²SCAN": {"on_each_member's_sign": {"agree": 2, "disagree": 0}, "on_each_pair's_order": {"agree": 1, "disagree": 0}, "mean_difference": -0.025, "mean_absolute_difference_as_percent_of_the_mean_size": 4.1, "mean_absolute_difference_in_changes_between_members_as_percent_of_their_mean_size": 2.4}}}, {"quantity": "N 1s binding energy from the clean face's vacuum level, in eV", "methods_and_checks": ["Plane-wave PAW DFT in VASP 6.6.1, as the difference of total energies with and without a core hole, corrected on a surface for the hole's periodic images. Each functional takes the same structure, which r²SCAN+rVV10 in our DFT code relaxed, mostly from a learned potential's proposal. Each element's binding energies are tied to one measured line, so the functionals' agreement on their size shows little, and it's their changes between members that test them. The runs have a frozen core, and on our test molecules r²SCAN's 2p shifts of Al, Si, P and S were on average 6 to 7% larger than all-electron PySCF's, by up to 0.6 eV, and some metals' were off by as large a share or more. A small shift whose initial- and final-state parts nearly cancel can be off by a larger one. A member with unlike atoms of an element gives the sort that its note names. Unless the quantity names an element, that atom can be of another element from one member to the next, as the one that binds comes first. Outside metals each face has its own zero, its vacuum level, so a change of binding energy between faces includes that of their potentials, and spectra wouldn't show it as it stands. Members can differ in their site and coverage, and their own records have the known errors."], "members": [{"member": "bare monoclinic ZrO₂(-111)", "note": "1s of N in SiMe2(NMe2)2, bonded to 2 C and Si, and to Zr of the surface; its sort is unchecked against measurements", "r²SCAN": 404.47, "HSE06": 404.56, "PBEsol": 404.6}, {"member": "hydroxylated monoclinic ZrO₂(-111), with 4.5 bridging OH per nm²", "note": "1s of N in SiMe2(NMe2)2, bonded to 2 C and Si, and to Zr of the surface; its sort is unchecked against measurements", "r²SCAN": 403.9, "HSE06": 403.98, "PBEsol": 404.02}], "agreement": {"margin": 0.1, "all methods": {"on_each_member's_sign": {"agree": 2, "disagree": 0}, "on_each_pair's_order": {"agree": 1, "disagree": 0}}, "HSE06 against r²SCAN": {"on_each_member's_sign": {"agree": 2, "disagree": 0}, "on_each_pair's_order": {"agree": 1, "disagree": 0}, "mean_difference": 0.085, "mean_absolute_difference_as_percent_of_the_mean_size": 0.0, "mean_absolute_difference_in_changes_between_members_as_percent_of_their_mean_size": 1.8}, "PBEsol against r²SCAN": {"on_each_member's_sign": {"agree": 2, "disagree": 0}, "on_each_pair's_order": {"agree": 1, "disagree": 0}, "mean_difference": 0.125, "mean_absolute_difference_as_percent_of_the_mean_size": 0.0, "mean_absolute_difference_in_changes_between_members_as_percent_of_their_mean_size": 1.8}}}, {"quantity": "shift from free SiMe2(NMe2)2's N bonded to 2 C and Si, in eV", "methods_and_checks": ["Plane-wave PAW DFT in VASP 6.6.1, as the difference of total energies with and without a core hole, corrected on a surface for the hole's periodic images. Each functional takes the same structure, which r²SCAN+rVV10 in our DFT code relaxed, mostly from a learned potential's proposal. Each element's binding energies are tied to one measured line, so the functionals' agreement on their size shows little, and it's their changes between members that test them. The runs have a frozen core, and on our test molecules r²SCAN's 2p shifts of Al, Si, P and S were on average 6 to 7% larger than all-electron PySCF's, by up to 0.6 eV, and some metals' were off by as large a share or more. A small shift whose initial- and final-state parts nearly cancel can be off by a larger one. A member with unlike atoms of an element gives the sort that its note names. Unless the quantity names an element, that atom can be of another element from one member to the next, as the one that binds comes first. Outside metals each face has its own zero, its vacuum level, so a change of binding energy between faces includes that of their potentials, and spectra wouldn't show it as it stands. Members can differ in their site and coverage, and their own records have the known errors."], "members": [{"member": "bare monoclinic ZrO₂(-111)", "note": "1s of N in SiMe2(NMe2)2, bonded to 2 C and Si, and to Zr of the surface; counted from free SiMe2(NMe2)2's N bonded to 2 C and Si; its sort is unchecked against measurements", "r²SCAN": 0.82, "HSE06": 0.88, "PBEsol": 0.79}, {"member": "hydroxylated monoclinic ZrO₂(-111), with 4.5 bridging OH per nm²", "note": "1s of N in SiMe2(NMe2)2, bonded to 2 C and Si, and to Zr of the surface; counted from free SiMe2(NMe2)2's N bonded to 2 C and Si; its sort is unchecked against measurements", "r²SCAN": 0.24, "HSE06": 0.3, "PBEsol": 0.2}], "agreement": {"margin": 0.1, "all methods": {"on_each_member's_sign": {"agree": 2, "disagree": 0}, "on_each_pair's_order": {"agree": 1, "disagree": 0}}, "HSE06 against r²SCAN": {"on_each_member's_sign": {"agree": 2, "disagree": 0}, "on_each_pair's_order": {"agree": 1, "disagree": 0}, "mean_difference": 0.06, "mean_absolute_difference_as_percent_of_the_mean_size": 11.3, "mean_absolute_difference_in_changes_between_members_as_percent_of_their_mean_size": 0.0}, "PBEsol against r²SCAN": {"on_each_member's_sign": {"agree": 2, "disagree": 0}, "on_each_pair's_order": {"agree": 1, "disagree": 0}, "mean_difference": -0.035, "mean_absolute_difference_as_percent_of_the_mean_size": 6.6, "mean_absolute_difference_in_changes_between_members_as_percent_of_their_mean_size": 1.7}}}, {"quantity": "C 1s binding energy from the clean face's vacuum level, in eV", "methods_and_checks": ["Plane-wave PAW DFT in VASP 6.6.1, as the difference of total energies with and without a core hole, corrected on a surface for the hole's periodic images. Each functional takes the same structure, which r²SCAN+rVV10 in our DFT code relaxed, mostly from a learned potential's proposal. Each element's binding energies are tied to one measured line, so the functionals' agreement on their size shows little, and it's their changes between members that test them. The runs have a frozen core, and on our test molecules r²SCAN's 2p shifts of Al, Si, P and S were on average 6 to 7% larger than all-electron PySCF's, by up to 0.6 eV, and some metals' were off by as large a share or more. A small shift whose initial- and final-state parts nearly cancel can be off by a larger one. A member with unlike atoms of an element gives the sort that its note names. Unless the quantity names an element, that atom can be of another element from one member to the next, as the one that binds comes first. Outside metals each face has its own zero, its vacuum level, so a change of binding energy between faces includes that of their potentials, and spectra wouldn't show it as it stands. Members can differ in their site and coverage, and their own records have the known errors."], "members": [{"member": "bare monoclinic ZrO₂(-111)", "note": "1s of C in SiMe2(NMe2)2, bonded to 3 H and N; its sort is unchecked against measurements", "r²SCAN": 290.99, "HSE06": 291.03, "PBEsol": 290.95}, {"member": "hydroxylated monoclinic ZrO₂(-111), with 4.5 bridging OH per nm²", "note": "1s of C in SiMe2(NMe2)2, bonded to 3 H and N; its sort is unchecked against measurements", "r²SCAN": 290.38, "HSE06": 290.41, "PBEsol": 290.33}], "agreement": {"margin": 0.1, "all methods": {"on_each_member's_sign": {"agree": 2, "disagree": 0}, "on_each_pair's_order": {"agree": 1, "disagree": 0}}, "HSE06 against r²SCAN": {"on_each_member's_sign": {"agree": 2, "disagree": 0}, "on_each_pair's_order": {"agree": 1, "disagree": 0}, "mean_difference": 0.035, "mean_absolute_difference_as_percent_of_the_mean_size": 0.0, "mean_absolute_difference_in_changes_between_members_as_percent_of_their_mean_size": 1.6}, "PBEsol against r²SCAN": {"on_each_member's_sign": {"agree": 2, "disagree": 0}, "on_each_pair's_order": {"agree": 1, "disagree": 0}, "mean_difference": -0.045, "mean_absolute_difference_as_percent_of_the_mean_size": 0.0, "mean_absolute_difference_in_changes_between_members_as_percent_of_their_mean_size": 1.6}}}, {"quantity": "shift from free SiMe2(NMe2)2's C bonded to 3 H and N, in eV", "methods_and_checks": ["Plane-wave PAW DFT in VASP 6.6.1, as the difference of total energies with and without a core hole, corrected on a surface for the hole's periodic images. Each functional takes the same structure, which r²SCAN+rVV10 in our DFT code relaxed, mostly from a learned potential's proposal. Each element's binding energies are tied to one measured line, so the functionals' agreement on their size shows little, and it's their changes between members that test them. The runs have a frozen core, and on our test molecules r²SCAN's 2p shifts of Al, Si, P and S were on average 6 to 7% larger than all-electron PySCF's, by up to 0.6 eV, and some metals' were off by as large a share or more. A small shift whose initial- and final-state parts nearly cancel can be off by a larger one. A member with unlike atoms of an element gives the sort that its note names. Unless the quantity names an element, that atom can be of another element from one member to the next, as the one that binds comes first. Outside metals each face has its own zero, its vacuum level, so a change of binding energy between faces includes that of their potentials, and spectra wouldn't show it as it stands. Members can differ in their site and coverage, and their own records have the known errors."], "members": [{"member": "bare monoclinic ZrO₂(-111)", "note": "1s of C in SiMe2(NMe2)2, bonded to 3 H and N; counted from free SiMe2(NMe2)2's C bonded to 3 H and N; its sort is unchecked against measurements", "r²SCAN": -0.05, "HSE06": -0.02, "PBEsol": -0.07}, {"member": "hydroxylated monoclinic ZrO₂(-111), with 4.5 bridging OH per nm²", "note": "1s of C in SiMe2(NMe2)2, bonded to 3 H and N; counted from free SiMe2(NMe2)2's C bonded to 3 H and N; its sort is unchecked against measurements", "r²SCAN": -0.66, "HSE06": -0.64, "PBEsol": -0.69}], "agreement": {"margin": 0.1, "all methods": {"on_each_member's_sign": {"agree": 1, "disagree": 0, "too_close_to_tell": 1}, "on_each_pair's_order": {"agree": 1, "disagree": 0}}, "HSE06 against r²SCAN": {"on_each_member's_sign": {"agree": 1, "disagree": 0, "too_close_to_tell": 1}, "on_each_pair's_order": {"agree": 1, "disagree": 0}, "mean_difference": 0.025, "mean_absolute_difference_as_percent_of_the_mean_size": 7.0, "mean_absolute_difference_in_changes_between_members_as_percent_of_their_mean_size": 1.6}, "PBEsol against r²SCAN": {"on_each_member's_sign": {"agree": 1, "disagree": 0, "too_close_to_tell": 1}, "on_each_pair's_order": {"agree": 1, "disagree": 0}, "mean_difference": -0.025, "mean_absolute_difference_as_percent_of_the_mean_size": 7.0, "mean_absolute_difference_in_changes_between_members_as_percent_of_their_mean_size": 1.6}}}, {"quantity": "shift from free SiMe2(NMe2)2's C bonded to 3 H and Si, in eV", "methods_and_checks": ["Plane-wave PAW DFT in VASP 6.6.1, as the difference of total energies with and without a core hole, corrected on a surface for the hole's periodic images. Each functional takes the same structure, which r²SCAN+rVV10 in our DFT code relaxed, mostly from a learned potential's proposal. Each element's binding energies are tied to one measured line, so the functionals' agreement on their size shows little, and it's their changes between members that test them. The runs have a frozen core, and on our test molecules r²SCAN's 2p shifts of Al, Si, P and S were on average 6 to 7% larger than all-electron PySCF's, by up to 0.6 eV, and some metals' were off by as large a share or more. A small shift whose initial- and final-state parts nearly cancel can be off by a larger one. A member with unlike atoms of an element gives the sort that its note names. Unless the quantity names an element, that atom can be of another element from one member to the next, as the one that binds comes first. Outside metals each face has its own zero, its vacuum level, so a change of binding energy between faces includes that of their potentials, and spectra wouldn't show it as it stands. Members can differ in their site and coverage, and their own records have the known errors."], "members": [{"member": "bare monoclinic ZrO₂(-111)", "note": "1s of C in SiMe2(NMe2)2, bonded to 3 H and Si; counted from free SiMe2(NMe2)2's C bonded to 3 H and Si; its sort is unchecked against measurements", "r²SCAN": 0.01, "HSE06": 0.03, "PBEsol": -0.03}, {"member": "hydroxylated monoclinic ZrO₂(-111), with 4.5 bridging OH per nm²", "note": "1s of C in SiMe2(NMe2)2, bonded to 3 H and Si; counted from free SiMe2(NMe2)2's C bonded to 3 H and Si; its sort is unchecked against measurements", "r²SCAN": 0.06, "HSE06": 0.08, "PBEsol": 0.03}], "agreement": {"margin": 0.1, "all methods": {"on_each_member's_sign": {"agree": 0, "disagree": 0, "too_close_to_tell": 2}, "on_each_pair's_order": {"agree": 0, "disagree": 0, "too_close_to_tell": 1}}, "HSE06 against r²SCAN": {"on_each_member's_sign": {"agree": 0, "disagree": 0, "too_close_to_tell": 2}, "on_each_pair's_order": {"agree": 0, "disagree": 0, "too_close_to_tell": 1}, "mean_difference": 0.02, "mean_absolute_difference_as_percent_of_the_mean_size": null, "mean_absolute_difference_in_changes_between_members_as_percent_of_their_mean_size": null}, "PBEsol against r²SCAN": {"on_each_member's_sign": {"agree": 0, "disagree": 0, "too_close_to_tell": 2}, "on_each_pair's_order": {"agree": 0, "disagree": 0, "too_close_to_tell": 1}, "mean_difference": -0.035, "mean_absolute_difference_as_percent_of_the_mean_size": null, "mean_absolute_difference_in_changes_between_members_as_percent_of_their_mean_size": null}}}, {"quantity": "shift from the substrate's own line, of a surface atom that the species has changed, in eV", "methods_and_checks": ["Plane-wave PAW DFT in VASP 6.6.1, as the difference of total energies with and without a core hole, corrected on a surface for the hole's periodic images. Each functional takes the same structure, which r²SCAN+rVV10 in our DFT code relaxed, mostly from a learned potential's proposal. Each element's binding energies are tied to one measured line, so the functionals' agreement on their size shows little, and it's their changes between members that test them. The runs have a frozen core, and on our test molecules r²SCAN's 2p shifts of Al, Si, P and S were on average 6 to 7% larger than all-electron PySCF's, by up to 0.6 eV, and some metals' were off by as large a share or more. A small shift whose initial- and final-state parts nearly cancel can be off by a larger one. A member with unlike atoms of an element gives the sort that its note names. Unless the quantity names an element, that atom can be of another element from one member to the next, as the one that binds comes first. Outside metals each face has its own zero, its vacuum level, so a change of binding energy between faces includes that of their potentials, and spectra wouldn't show it as it stands. Members can differ in their site and coverage, and their own records have the known errors."], "members": [{"member": "bare monoclinic ZrO₂(-111)", "note": "3d5/2 of surface Zr bonded to 6 O, and to N of the species; the mean of 1 at -0.14 and 1 at 0.16 in r²SCAN; its sort is unchecked against measurements", "r²SCAN": 0.01, "HSE06": 0.02, "PBEsol": -0.01}, {"member": "hydroxylated monoclinic ZrO₂(-111), with 4.5 bridging OH per nm²", "note": "3d5/2 of surface Zr bonded to 6 O, and to N of the species; the mean of 1 at -0.15 and 1 at 0.22 in r²SCAN; its sort is unchecked against measurements", "r²SCAN": 0.04, "HSE06": 0.06, "PBEsol": 0.03}], "agreement": {"margin": 0.1, "all methods": {"on_each_member's_sign": {"agree": 0, "disagree": 0, "too_close_to_tell": 2}, "on_each_pair's_order": {"agree": 0, "disagree": 0, "too_close_to_tell": 1}}, "HSE06 against r²SCAN": {"on_each_member's_sign": {"agree": 0, "disagree": 0, "too_close_to_tell": 2}, "on_each_pair's_order": {"agree": 0, "disagree": 0, "too_close_to_tell": 1}, "mean_difference": 0.015, "mean_absolute_difference_as_percent_of_the_mean_size": null, "mean_absolute_difference_in_changes_between_members_as_percent_of_their_mean_size": null}, "PBEsol against r²SCAN": {"on_each_member's_sign": {"agree": 0, "disagree": 0, "too_close_to_tell": 2}, "on_each_pair's_order": {"agree": 0, "disagree": 0, "too_close_to_tell": 1}, "mean_difference": -0.015, "mean_absolute_difference_as_percent_of_the_mean_size": null, "mean_absolute_difference_in_changes_between_members_as_percent_of_their_mean_size": null}}}]}